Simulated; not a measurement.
{"formula": "C22H20F12HgN4P2", "space_group": "P-1", "property": "orbital make-up of the electronic states", "method": {"name": "r²SCAN+rVV10, with Löwdin's projections of the states", "program": "our DFT code", "known_error": "In our tests on 61 crystals, our DFT code and VASP agreed within 0.05 eV on a centre and 1 point on a share nine times in ten, but another choice of orbitals often changes a share by 10 to 60% of itself, and typically moves a centre by 0.1 eV, or by 0.3 for an early metal's d and 0.7 for a metal's p."}, "notes": ["Our DFT code projects the states on free atoms' orbitals, made orthogonal by Löwdin's method, and our own script averages over energy, so counts and shares are approximate.", "A shell's centre is the mean energy of the middle 80% of its filled states, over all its element's atoms, and its marks are the means around their 10% and 90% points. Its count includes its share of the bonds, so a formally empty shell has one too.", "Energies are from the valence-band top, and states are counted down to −12 eV, or −17 for Hg 5d. A shell may have gaps between its marks, so its centre is a mean and needn't be a level. Weight in a distant band can pull a mark far out, and the centre too.", "The shares of the highest filled and the lowest empty state are means over any states that are degenerate with them. Those within 0.3 eV can differ, since a flatter band nearby can outweigh that state.", "The rest of the states lies in shells that aren't named, such as most elements' outer s, or in no orbital, as between the atoms. Most metals' empty p shells aren't projected on, so their neighbours' counts and shares take in part of that weight.", "These states are calculated without spin–orbit coupling, which would split Hg 5d.", "The remaining notes are on the crystal's structure and ground state.", "In a crystal of molecules, the gap in r²SCAN+rVV10 was typically 35 to 45% narrower than by G₀W₀ in our tests."], "caution": "Some of these results are doubtful; see the notes after them.", "values": {"filled_shells": {"N 2p": {"electrons_per_atom": 3.1, "centre_eV": -5.87, "lower_mark_eV": -10.4, "upper_mark_eV": -1.7}, "H 1s": {"electrons_per_atom": 0.7, "centre_eV": -5.62, "lower_mark_eV": -9.6, "upper_mark_eV": -2.6}, "Hg 5d": {"electrons_per_atom": 9.8, "centre_eV": -5.93, "lower_mark_eV": -7.5, "upper_mark_eV": -4.6}, "C 2p": {"electrons_per_atom": 2.8, "centre_eV": -4.62, "lower_mark_eV": -9.1, "upper_mark_eV": -0.7}, "P 3p": {"electrons_per_atom": 0.8, "centre_eV": -7.91, "lower_mark_eV": -8.0, "upper_mark_eV": -7.4}, "F 2p": {"electrons_per_atom": 5.6, "centre_eV": -4.77, "lower_mark_eV": -8.1, "upper_mark_eV": -2.8}}, "shares_within_0.3_eV_of_the_valence_band_top_percent": {"C 2p": 87, "Hg 5d": 5, "N 2p": 2, "H 1s": 1, "F 2p": 1, "the rest": 5}, "shares_within_0.3_eV_of_the_conduction_band_bottom_percent": {"C 2p": 53, "N 2p": 26, "H 1s": 3, "P 3p": 1, "F 2p": 1, "the rest": 17}, "shares_of_the_highest_filled_state_percent": {"C 2p": 86, "Hg 5d": 6, "F 2p": 1, "N 2p": 1, "H 1s": 1, "the rest": 6}, "shares_of_the_lowest_empty_state_percent": {"C 2p": 47, "N 2p": 30, "H 1s": 4, "P 3p": 1, "F 2p": 1, "the rest": 19}}, "structure": {"cell": {"a": 8.283, "b": 9.363, "c": 9.555, "alpha": 62.85, "beta": 63.55, "gamma": 72.7}, "sites": [["N", "2i", 0.1995, 0.9922, 0.2115], ["N", "2i", 0.289, 0.1729, 0.9599], ["H", "2i", 0.027, 0.0689, 0.5647], ["H", "2i", 0.0506, 0.5113, 0.8311], ["H", "2i", 0.1822, 0.8113, 0.4458], ["H", "2i", 0.2203, 0.1332, 0.6424], ["H", "2i", 0.2373, 0.4276, 0.2155], ["H", "2i", 0.3053, 0.5947, 0.316], ["H", "2i", 0.3558, 0.0403, 0.3116], ["H", "2i", 0.3817, 0.3757, 0.7481], ["H", "2i", 0.4256, 0.1988, 0.7064], ["H", "2i", 0.4738, 0.2698, -0.0126], ["Hg", "1a", 0, 0, 0], ["C", "2i", 0.0249, 0.4415, 0.7802], ["C", "2i", 0.0498, 0.747, 0.3362], ["C", "2i", 0.0965, 0.8678, 0.3703], ["C", "2i", 0.1184, 0.2276, 0.677], ["C", "2i", 0.1379, 0.5253, 0.244], ["C", "2i", 0.1548, 0.3185, 0.7393], ["C", "2i", 0.1785, 0.0558, 0.0616], ["C", "2i", 0.1764, 0.62, 0.3003], ["C", "2i", 0.3244, 0.2702, 0.778], ["C", "2i", 0.3218, 0.0702, 0.2043], ["C", "2i", 0.3789, 0.1835, 0.0453], ["P", "2i", 0.3489, 0.7401, 0.7149], ["F", "2i", 0.131, 0.7466, 0.7816], ["F", "2i", 0.3375, 0.9157, 0.5653], ["F", "2i", 0.3225, 0.8287, 0.8371], ["F", "2i", 0.3591, 0.5655, 0.8632], ["F", "2i", 0.375, 0.6535, 0.5916], ["F", "2i", 0.435, 0.2625, 0.3526]], "relaxed_in": "r²SCAN+rVV10", "starting_structure": "a measured one from the Crystallography Open Database"}, "ground_state": {"method": "r²SCAN+rVV10", "program": "our DFT code", "energy_above_hull_meV_per_atom": 183, "magnetic_order": "none"}, "notes_on_the_results": {"notes": ["What a shell has below the lowest energy that is counted, as in the 2s bands of N, O and F, is left out, so its count can be short. That limit may run through a band here, so the marks and centres of N 2p may depend on it."]}, "run_times": {"this_property": ["Our DFT code, r²SCAN+rVV10 single point with density of states (61 atoms, 48 k-points, 392-point k-mesh for the density of states): 5.0 min on 16 vCPUs (Intel Xeon)."]}}